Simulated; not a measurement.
{"material": "WGe₂ on Cd₂SeTe(110)", "family": "semiconductors under one contact", "design": {"semiconductor": "Cd2SeTe", "face": "(110)", "contact": "WGe2"}, "name": "WGe₂ on Cd₂SeTe(110)", "semiconductor": "Cd2SeTe", "semiconductor_face": "(110)", "contact": "WGe2", "contact_structure": "MoSi₂ type", "contact_space_group": "I4/mmm", "spin": "none, so any magnetic order is left out", "terminating_element": null, "segregated_element": null, "method": "Periodic cells of alternating semiconductor and contact, each with two interfaces and its own orientation of the contact, which takes the strain. The learned potential PET-MAD chose each cell's endings and arrangement. Our DFT code then relaxed all but the semiconductor's middle in r²SCAN (PAW, 480 eV). A barrier joins r²SCAN's Fermi level to the bulk's HSE06 band edges through the electrostatic potential in that middle, with spin–orbit coupling in the valence edge. It and the interface energy are means of the cell's two interfaces. The interface energy is against the bulk semiconductor and the strained contact, whose strain energy is the learned potential's, at the chemical potentials given, which are in the middle of any range that is left free, and against the pure element for any added atoms. That with no reservoir has each cell at the potentials that favour it least, of those that the two crystals allow with the difference between the two mixed elements held as given. A relaxation has settled once its forces are under 0.12 eV/Å and the next step promises under 0.03 eV, or once they are under 0.35 eV/Å and two steps have gained under 0.03 eV.", "check_against_measurements": {"summary": "The calculated electron barriers were compared with 84 published values, for cleanly laid metals and a few silicides on 16 semiconductors, and their difference between two semiconductors under one contact was 0.42 eV off (root mean square), or 0.38 eV without two partly finished cases. Diamond, SiC, GaN and ZnO were then set aside, as their barriers had been 0.6 to 1.2 eV off in separate checks of changing the contact, and on the other eleven it was 0.30 eV off, against 0.58 eV for predicting none, with barriers that were 0.16 eV too low on average, and nearly 0.4 eV on ZnS, ZnTe and CdTe. The difference between two contacts on one III–V crystal was worse than predicting none, and so was that between two nitrides or other such compounds on Si or Ge. On Ge, counting a later comparison, six of the seven contacts that were calculated under 0.35 eV measure 0.49 to 0.60. The ordered alloys, InAs, GaSb, AlSb, AlP, BP, BAs, BeTe, CdSe, the polar faces of CdS, compound contacts on any of these but Si and Ge, hole barriers, interface energies and the effect of changing the face are unchecked.", "properties": {"electron barrier": {"bar": "missed, with an error in a change of 0.42 eV, against a bar of 0.40 and 1.50 for predicting no change, once two partly finished cases are counted", "least_change_taken_as_resolved": "0.45 eV"}}, "failed": {"a barrier's change between two contacts on one III–V crystal": "an error in a change of 0.22 eV, against a bar of 0.40 and 0.17 for predicting no change", "a barrier's change between two nitrides or other such compounds on Si or Ge": "an error in a change of 0.36 eV, against a bar of 0.40 and 0.26 for predicting no change"}}, "notes": ["every interface is clean and at 0 K; the search lets the outer 3 to 4 Å of each crystal mix, which for a reactive metal can take up most or all of the contact, as that may be only 11 Å thick", "the search is short and can miss the lowest arrangement, and the barriers have no image lowering or band bending", "the k-mesh is shifted to leave out the zone's centre, so states at a band's very edge aren't sampled; a negative barrier means that the Fermi level lies in the band, and its size is rough", "VASP supplied the band edges' small steps from the k-mesh to the true extrema, and the spin–orbit shift", "the two mixed elements' chemical potentials differ as the energies of formation of CdSe and CdTe do, or as nearly as the contact allows", "Cd₂SeTe is an ordered crystal, which stands for the alloy with equal parts", "a parent compound's calculated gap is 0.2 to 0.4 eV too narrow, so this crystal's is probably narrower than the real alloy's"], "caution": "Some of these results are doubtful; see the notes after them.", "electron_barrier_eV": 0.07, "hole_barrier_eV": 1.03, "hse06_band_gap_eV": 1.1, "interface_energy_J_per_m2": 1.17, "interface_energy_with_no_reservoir_J_per_m2": 1.26, "values_are": "means over the cells", "cells_without_a_result": 0, "barrier_standard_error_eV": 0.16, "barrier_standard_error_is": "from these cells' scatter", "chemical_potentials_against_the_elements_eV": {"Cd": -0.55, "Se": -0.95, "Te": -0.55, "W": 0.13, "Ge": 0.13}, "cells": [{"contact_face": "(101)", "contact_strains_percent": [1.9, -4.8], "area_angstrom2": 56.9, "formula": "Cd24Ge39Se12Te13W16", "electron_barrier_eV": 0.32, "hole_barrier_eV": 0.78, "interface_energy_J_per_m2": 1.01, "rough_electron_barriers_at_the_semiconductors_upper_and_lower_faces_from_the_field_in_its_middle_eV": [0.08, 0.57], "k_mesh": [4, 4, 1], "largest_force_eV_per_angstrom": 0.054, "relaxation_settled": true, "thickest_mixed_layer_angstrom": 0.0, "contact_atoms": 55, "contact_atoms_over_3.6_angstrom_from_the_semiconductors": 46, "structure_from_the_learned_potential": {"lattice_angstrom": [[0.0, 6.324, 0.0], [-9.002, 0.0, 0.0], [-2.275, 2.131, 43.928]], "species": ["Ge", "Ge", "Ge", "Ge", "W", "W", "W", "W", "Ge", "Ge", "Ge", "Ge", "Ge", "Ge", "Ge", "Ge", "Te", "Te", "Te", "Cd", "Cd", "Cd", "Cd", "Se", "Se", "Te", "Te", "Cd", "Cd", "Se", "Cd", "Se", "Cd", "Cd", "Te", "Cd", "Te", "Se", "Cd", "Se", "Cd", "Cd", "Te", "Cd", "Te", "Se", "Cd", "Se", "Cd", "Cd", "Te", "Cd", "Te", "Se", "Cd", "Se", "Cd", "Cd", "Te", "Cd", "Te", "Se", "Se", "Cd", "Cd", "Ge", "Ge", "Ge", "Ge", "Ge", "Ge", "Ge", "W", "W", "W", "W", "Ge", "Ge", "Ge", "Ge", "Ge", "Ge", "Ge", "Ge", "W", "W", "W", "W", "Ge", "Ge", "Ge", "Ge", "Ge", "Ge", "Ge", "Ge", "W", "W", "W", "W", "Ge", "Ge", "Ge", "Ge"], "cartesian_positions_angstrom": [[-8.281, 0.116, -20.417], [-8.283, 3.294, -20.413], [-3.763, 1.703, -20.168], [-3.761, 4.865, -20.04], [-1.138, 1.703, -19.542], [-1.154, 4.868, -19.54], [-5.776, 0.125, -19.509], [-5.778, 3.282, -19.501], [-7.547, 1.701, -18.357], [-7.518, 4.866, -18.31], [-2.145, 3.285, -17.775], [-2.124, 0.121, -17.75], [-4.561, 0.395, -17.211], [-4.555, 2.937, -17.205], [-0.33, 1.736, -16.636], [-0.309, 4.84, -16.548], [-5.256, 4.848, -15.459], [-2.28, 1.706, -13.752], [-6.735, 1.691, -13.747], [-4.464, 0.107, -13.086], [-0.011, 0.324, -12.959], [-6.741, 3.237, -11.419], [-2.284, 3.227, -11.397], [-0.013, 4.71, -11.185], [-4.508, 4.715, -11.095], [-6.764, 1.598, -9.068], [-2.237, 1.588, -9.056], [0.006, 6.204, -8.94], [-4.503, 6.25, -8.894], [-4.507, 4.714, -6.714], [-6.76, 3.234, -6.781], [-0.004, 4.718, -6.725], [-2.253, 3.238, -6.78], [-4.501, 6.213, -4.5], [-6.751, 1.58, -4.5], [0.0, 6.213, -4.5], [-2.25, 1.58, -4.5], [-4.501, 4.744, -2.25], [-6.751, 3.273, -2.25], [0.0, 4.744, -2.25], [-2.25, 3.273, -2.25], [-4.501, 6.213, 0.0], [-6.751, 1.58, 0.0], [0.0, 6.213, 0.0], [-2.25, 1.58, 0.0], [-4.501, 4.744, 2.25], [-6.751, 3.273, 2.25], [0.0, 4.744, 2.25], [-2.25, 3.273, 2.25], [-4.501, 6.213, 4.5], [-6.751, 1.58, 4.5], [0.0, 6.213, 4.5], [-2.25, 1.58, 4.5], [-4.471, 4.773, 6.767], [-6.716, 3.333, 6.704], [-0.041, 4.683, 6.711], [-2.302, 3.194, 6.796], [-0.014, -0.013, 8.802], [-6.722, 1.532, 8.878], [-4.496, 6.169, 9.088], [-2.277, 1.614, 9.148], [-4.697, 4.292, 11.02], [-8.887, 4.977, 11.137], [-7.103, 2.869, 11.254], [-2.086, 3.306, 11.427], [-4.25, 1.261, 12.961], [-5.411, 5.381, 13.078], [-0.086, 2.17, 13.12], [-7.886, 5.38, 13.437], [-2.158, 0.51, 14.095], [-6.726, 2.308, 14.087], [-2.332, 3.815, 14.117], [-8.708, 0.686, 15.259], [-4.098, 5.426, 15.286], [-8.714, 3.785, 15.297], [-4.166, 2.265, 15.323], [-6.117, 0.591, 16.055], [-6.1, 3.898, 16.072], [-1.616, 2.24, 16.195], [-1.573, 5.388, 16.23], [-3.563, 3.844, 17.308], [-8.03, 5.406, 17.255], [-3.572, 0.692, 17.284], [-8.025, 2.245, 17.263], [-0.946, 3.83, 18.326], [-5.443, 5.422, 18.312], [-0.938, 0.673, 18.315], [-5.459, 2.258, 18.297], [-7.332, 3.833, 19.36], [-2.84, 5.42, 19.358], [-7.334, 0.671, 19.353], [-2.843, 2.251, 19.36], [-4.835, 3.833, 20.374], [-0.336, 5.414, 20.367], [-4.842, 0.676, 20.381], [-0.336, 2.252, 20.374], [-2.235, 3.835, 21.391], [-6.723, 5.41, 21.403], [-2.233, 0.673, 21.389], [-6.723, 2.258, 21.403], [-8.578, 3.837, 22.426], [-4.19, 5.42, 22.473], [-8.558, 0.67, 22.42], [-4.191, 2.251, 22.472]]}, "structure_relaxed_in_r2scan": {"lattice_angstrom": [[0.0, 6.324, 0.0], [-9.002, 0.0, 0.0], [-2.3, 2.136, 44.023]], "species": ["Ge", "Ge", "Ge", "Ge", "W", "W", "W", "W", "Ge", "Ge", "Ge", "Ge", "Ge", "Ge", "Ge", "Ge", "Te", "Te", "Te", "Cd", "Cd", "Cd", "Cd", "Se", "Se", "Te", "Te", "Cd", "Cd", "Se", "Cd", "Se", "Cd", "Cd", "Te", "Cd", "Te", "Se", "Cd", "Se", "Cd", "Cd", "Te", "Cd", "Te", "Se", "Cd", "Se", "Cd", "Cd", "Te", "Cd", "Te", "Se", "Cd", "Se", "Cd", "Cd", "Te", "Cd", "Te", "Se", "Se", "Cd", "Cd", "Ge", "Ge", "Ge", "Ge", "Ge", "Ge", "Ge", "W", "W", "W", "W", "Ge", "Ge", "Ge", "Ge", "Ge", "Ge", "Ge", "Ge", "W", "W", "W", "W", "Ge", "Ge", "Ge", "Ge", "Ge", "Ge", "Ge", "Ge", "W", "W", "W", "W", "Ge", "Ge", "Ge", "Ge"], "cartesian_positions_angstrom": [[-8.268, 0.108, -20.436], [-8.272, 3.288, -20.429], [-3.769, 1.696, -20.293], [-3.767, 4.862, -20.233], [-1.142, 1.695, -19.627], [-1.166, 4.86, -19.612], [-5.785, 0.112, -19.57], [-5.789, 3.285, -19.56], [-7.486, 1.696, -18.359], [-7.45, 4.861, -18.306], [-2.184, 3.268, -17.904], [-2.144, 0.124, -17.859], [-4.563, 0.372, -17.223], [-4.562, 2.948, -17.212], [-0.315, 1.726, -16.658], [-0.324, 4.826, -16.656], [-5.225, 4.84, -15.438], [-2.28, 1.71, -13.698], [-6.737, 1.684, -13.696], [-4.468, 0.14, -13.014], [-0.016, 0.357, -12.855], [-6.729, 3.247, -11.381], [-2.278, 3.246, -11.365], [-0.003, 4.703, -11.145], [-4.503, 4.713, -11.062], [-6.764, 1.591, -9.039], [-2.238, 1.585, -9.033], [0.004, 6.201, -8.915], [-4.503, 6.249, -8.873], [-4.502, 4.712, -6.696], [-6.754, 3.25, -6.778], [-0.0, 4.716, -6.705], [-2.249, 3.253, -6.777], [-4.501, 6.213, -4.5], [-6.751, 1.58, -4.5], [0.0, 6.213, -4.5], [-2.25, 1.58, -4.5], [-4.501, 4.744, -2.25], [-6.751, 3.273, -2.25], [0.0, 4.744, -2.25], [-2.25, 3.273, -2.25], [-4.501, 6.213, 0.0], [-6.751, 1.58, 0.0], [0.0, 6.213, 0.0], [-2.25, 1.58, 0.0], [-4.501, 4.744, 2.25], [-6.751, 3.273, 2.25], [0.0, 4.744, 2.25], [-2.25, 3.273, 2.25], [-4.501, 6.213, 4.5], [-6.751, 1.58, 4.5], [0.0, 6.213, 4.5], [-2.25, 1.58, 4.5], [-4.462, 4.773, 6.756], [-6.709, 3.349, 6.703], [-0.039, 4.679, 6.698], [-2.3, 3.194, 6.792], [-0.032, 0.025, 8.74], [-6.711, 1.533, 8.862], [-4.478, 6.168, 9.06], [-2.278, 1.639, 9.148], [-4.668, 4.305, 11.005], [-8.798, 5.003, 11.074], [-7.091, 2.813, 11.278], [-2.054, 3.473, 11.378], [-4.183, 1.134, 12.996], [-5.438, 5.317, 13.096], [-0.151, 2.316, 13.137], [-7.915, 5.364, 13.432], [-2.111, 0.408, 14.002], [-6.765, 2.285, 14.056], [-2.397, 3.787, 14.104], [-8.742, 0.688, 15.244], [-4.114, 5.426, 15.318], [-8.718, 3.795, 15.339], [-4.186, 2.263, 15.33], [-6.12, 0.6, 16.081], [-6.1, 3.894, 16.075], [-1.615, 2.234, 16.168], [-1.577, 5.382, 16.234], [-3.565, 3.842, 17.325], [-8.047, 5.422, 17.262], [-3.571, 0.687, 17.293], [-8.039, 2.244, 17.267], [-0.938, 3.832, 18.36], [-5.45, 5.424, 18.346], [-0.93, 0.67, 18.349], [-5.458, 2.251, 18.303], [-7.332, 3.838, 19.368], [-2.829, 5.416, 19.364], [-7.333, 0.672, 19.374], [-2.829, 2.25, 19.364], [-4.84, 3.829, 20.401], [-0.34, 5.415, 20.396], [-4.842, 0.678, 20.412], [-0.337, 2.253, 20.399], [-2.223, 3.831, 21.405], [-6.708, 5.413, 21.483], [-2.226, 0.674, 21.422], [-6.713, 2.256, 21.473], [-8.607, 3.838, 22.465], [-4.137, 5.417, 22.474], [-8.591, 0.672, 22.447], [-4.138, 2.251, 22.48]]}}, {"contact_face": "(001)", "contact_strains_percent": [1.6, -4.8], "area_angstrom2": 85.4, "formula": "Cd32Ge57Se19Te15W24", "electron_barrier_eV": 0.12, "hole_barrier_eV": 0.97, "interface_energy_J_per_m2": 1.36, "k_mesh": [4, 2, 1], "largest_force_eV_per_angstrom": 0.087, "relaxation_settled": true, "thickest_mixed_layer_angstrom": 0.1, "contact_atoms": 81, "contact_atoms_over_3.6_angstrom_from_the_semiconductors": 66, "structure_from_the_learned_potential": {"lattice_angstrom": [[0.0, 6.324, 0.0], [-13.502, 0.0, 0.0], [-3.401, 0.529, 40.342]], "species": ["W", "W", "W", "W", "W", "W", "W", "W", "Ge", "Ge", "Ge", "Ge", "Ge", "Ge", "Ge", "Ge", "Ge", "Ge", "Ge", "Se", "Ge", "Cd", "Cd", "Cd", "Se", "Se", "Se", "Te", "Te", "Te", "Cd", "Cd", "Cd", "Se", "Cd", "Se", "Cd", "Se", "Cd", "Cd", "Te", "Cd", "Te", "Cd", "Te", "Se", "Cd", "Se", "Cd", "Se", "Cd", "Cd", "Te", "Cd", "Te", "Cd", "Te", "Se", "Cd", "Se", "Cd", "Se", "Cd", "Cd", "Te", "Cd", "Te", "Cd", "Te", "Se", "Cd", "Se", "Cd", "Se", "Cd", "Cd", "Cd", "Cd", "Te", "Te", "Te", "Se", "Se", "Se", "Cd", "Cd", "Ge", "Ge", "Ge", "Ge", "Ge", "Ge", "Ge", "Ge", "Ge", "Ge", "Ge", "Ge", "Ge", "W", "W", "W", "W", "W", "W", "W", "W", "Ge", "Ge", "Ge", "Ge", "Ge", "Ge", "Ge", "Ge", "Ge", "Ge", "Ge", "Ge", "Ge", "Ge", "Ge", "Ge", "W", "W", "W", "W", "W", "W", "W", "W", "Ge", "Ge", "Ge", "Ge", "Ge", "Ge", "Ge", "Ge", "Ge", "Ge", "Ge", "Ge", "Ge", "Ge", "Ge", "Ge"], "cartesian_positions_angstrom": [[-2.264, 4.134, -16.227], [-5.612, 0.969, -16.215], [-2.234, 0.968, -16.21], [-8.951, 4.144, -16.172], [-5.597, 4.135, -16.204], [-12.366, 4.142, -16.151], [-8.966, 0.989, -16.147], [-12.377, 0.993, -16.109], [-3.93, 5.702, -14.816], [-3.932, 2.514, -14.821], [-0.601, 5.656, -14.767], [-7.236, 5.68, -14.724], [-10.573, 5.664, -14.677], [-10.633, 2.648, -14.69], [-0.598, 2.562, -14.631], [-7.222, 2.567, -14.624], [-11.976, 0.866, -13.319], [-3.423, 6.086, -12.453], [-0.783, 6.223, -12.352], [-3.982, 2.152, -12.358], [-7.319, 6.21, -12.274], [-7.116, 2.587, -11.808], [-11.104, 3.1, -11.822], [-1.328, 2.476, -11.702], [-5.318, 5.096, -11.226], [-8.907, 4.618, -11.188], [-13.321, 4.502, -10.925], [-11.213, 1.611, -9.252], [-6.829, 1.748, -9.029], [-2.21, 1.506, -9.041], [-8.972, 6.228, -8.912], [-4.629, 0.055, -8.824], [-13.424, -0.087, -8.717], [-9.048, 4.737, -6.727], [-11.211, 3.135, -6.85], [-4.494, 4.731, -6.746], [-6.779, 3.324, -6.708], [0.043, 4.627, -6.657], [-2.252, 3.22, -6.794], [-9.002, 6.213, -4.5], [-11.252, 1.58, -4.5], [-4.501, 6.213, -4.5], [-6.751, 1.58, -4.5], [0.0, 6.213, -4.5], [-2.25, 1.58, -4.5], [-9.002, 4.744, -2.25], [-11.252, 3.273, -2.25], [-4.501, 4.744, -2.25], [-6.751, 3.273, -2.25], [0.0, 4.744, -2.25], [-2.25, 3.273, -2.25], [-9.002, 6.213, 0.0], [-11.252, 1.58, 0.0], [-4.501, 6.213, 0.0], [-6.751, 1.58, 0.0], [0.0, 6.213, 0.0], [-2.25, 1.58, 0.0], [-9.002, 4.744, 2.25], [-11.252, 3.273, 2.25], [-4.501, 4.744, 2.25], [-6.751, 3.273, 2.25], [0.0, 4.744, 2.25], [-2.25, 3.273, 2.25], [-9.002, 6.213, 4.5], [-11.252, 1.58, 4.5], [-4.501, 6.213, 4.5], [-6.751, 1.58, 4.5], [0.0, 6.213, 4.5], [-2.25, 1.58, 4.5], [-9.014, 4.722, 6.741], [-11.222, 3.183, 6.844], [-4.538, 4.666, 6.668], [-6.799, 3.202, 6.829], [0.033, 4.669, 6.674], [-2.252, 3.237, 6.75], [-0.062, 0.018, 8.684], [-4.405, -0.019, 8.704], [-8.99, 0.001, 8.843], [-2.246, 1.68, 9.052], [-6.702, 1.63, 9.215], [-11.278, 1.641, 9.25], [-13.355, 4.672, 11.019], [-4.675, 4.702, 11.026], [-8.994, 4.836, 11.1], [-10.91, 3.051, 11.778], [-7.346, 2.792, 11.779], [-3.538, 2.782, 12.163], [-1.017, 2.785, 12.18], [-3.525, 0.182, 12.209], [-0.995, 0.192, 12.217], [-8.998, 0.491, 12.653], [-10.73, 3.047, 14.48], [-7.285, 3.047, 14.483], [-7.349, 6.254, 14.542], [-10.66, -0.059, 14.548], [-3.95, 3.104, 14.606], [-0.555, 3.106, 14.611], [-3.935, 6.238, 14.627], [-0.574, 6.237, 14.633], [-5.635, 4.671, 16.027], [-12.384, 4.672, 16.034], [-12.383, 1.504, 16.046], [-2.256, 1.512, 16.061], [-5.634, 1.503, 16.042], [-9.013, 4.652, 16.042], [-2.258, 4.67, 16.081], [-9.012, 1.52, 16.054], [-3.955, 3.088, 17.326], [-0.556, 3.089, 17.329], [-10.701, 3.09, 17.29], [-7.318, 3.09, 17.282], [-3.95, 6.25, 17.33], [-0.562, 6.251, 17.337], [-10.69, 6.245, 17.293], [-7.33, 6.245, 17.284], [-5.642, 1.506, 18.744], [-2.253, 1.509, 18.762], [-12.376, 1.507, 18.757], [-9.011, 1.508, 18.74], [-5.642, 4.669, 18.744], [-2.253, 4.668, 18.768], [-12.376, 4.669, 18.755], [-9.01, 4.665, 18.742], [-7.325, 6.249, 20.091], [-3.943, 6.252, 20.103], [-0.568, 6.253, 20.117], [-10.705, 6.25, 20.102], [-7.325, 3.087, 20.093], [-3.944, 3.089, 20.102], [-0.568, 3.09, 20.118], [-10.706, 3.089, 20.102], [-5.62, 1.509, 21.44], [-2.253, 1.512, 21.457], [-12.387, 1.51, 21.468], [-9.02, 1.507, 21.434], [-5.622, 4.664, 21.438], [-2.251, 4.667, 21.471], [-12.386, 4.67, 21.463], [-9.021, 4.665, 21.436], [-7.324, 6.247, 22.838], [-3.937, 6.255, 22.882], [-0.575, 6.264, 22.949], [-10.701, 6.251, 22.885], [-7.325, 3.081, 22.832], [-3.937, 3.085, 22.936], [-0.572, 3.082, 22.932], [-10.694, 3.086, 22.917]]}, "structure_relaxed_in_r2scan": {"lattice_angstrom": [[0.0, 6.324, 0.0], [-13.502, 0.0, 0.0], [-3.398, 0.502, 40.357]], "species": ["W", "W", "W", "W", "W", "W", "W", "W", "Ge", "Ge", "Ge", "Ge", "Ge", "Ge", "Ge", "Ge", "Ge", "Ge", "Ge", "Se", "Ge", "Cd", "Cd", "Cd", "Se", "Se", "Se", "Te", "Te", "Te", "Cd", "Cd", "Cd", "Se", "Cd", "Se", "Cd", "Se", "Cd", "Cd", "Te", "Cd", "Te", "Cd", "Te", "Se", "Cd", "Se", "Cd", "Se", "Cd", "Cd", "Te", "Cd", "Te", "Cd", "Te", "Se", "Cd", "Se", "Cd", "Se", "Cd", "Cd", "Te", "Cd", "Te", "Cd", "Te", "Se", "Cd", "Se", "Cd", "Se", "Cd", "Cd", "Cd", "Cd", "Te", "Te", "Te", "Se", "Se", "Se", "Cd", "Cd", "Ge", "Ge", "Ge", "Ge", "Ge", "Ge", "Ge", "Ge", "Ge", "Ge", "Ge", "Ge", "Ge", "W", "W", "W", "W", "W", "W", "W", "W", "Ge", "Ge", "Ge", "Ge", "Ge", "Ge", "Ge", "Ge", "Ge", "Ge", "Ge", "Ge", "Ge", "Ge", "Ge", "Ge", "W", "W", "W", "W", "W", "W", "W", "W", "Ge", "Ge", "Ge", "Ge", "Ge", "Ge", "Ge", "Ge", "Ge", "Ge", "Ge", "Ge", "Ge", "Ge", "Ge", "Ge"], "cartesian_positions_angstrom": [[-2.278, 4.125, -16.218], [-5.613, 0.974, -16.2], [-2.234, 0.977, -16.165], [-8.94, 4.16, -16.135], [-5.587, 4.15, -16.151], [-12.376, 4.157, -16.145], [-8.971, 1.012, -16.095], [-12.41, 1.018, -16.008], [-3.912, 5.716, -14.814], [-3.952, 2.51, -14.816], [-0.621, 5.627, -14.736], [-7.266, 5.672, -14.691], [-10.582, 5.671, -14.662], [-10.626, 2.638, -14.708], [-0.587, 2.643, -14.628], [-7.232, 2.634, -14.625], [-12.056, 0.884, -13.35], [-3.461, 6.018, -12.434], [-0.831, 6.129, -12.316], [-3.973, 2.11, -12.37], [-7.392, 6.171, -12.237], [-7.013, 2.589, -11.87], [-11.055, 3.128, -11.892], [-1.276, 2.461, -11.87], [-5.356, 5.061, -11.184], [-8.888, 4.574, -11.08], [-13.31, 4.464, -10.875], [-11.222, 1.607, -9.257], [-6.812, 1.738, -9.029], [-2.224, 1.529, -9.078], [-8.978, 6.244, -8.876], [-4.614, 0.044, -8.799], [-13.451, -0.074, -8.716], [-9.039, 4.727, -6.705], [-11.212, 3.14, -6.868], [-4.479, 4.72, -6.724], [-6.766, 3.325, -6.72], [0.045, 4.634, -6.649], [-2.236, 3.209, -6.814], [-9.002, 6.213, -4.5], [-11.252, 1.58, -4.5], [-4.501, 6.213, -4.5], [-6.751, 1.58, -4.5], [0.0, 6.213, -4.5], [-2.25, 1.58, -4.5], [-9.002, 4.744, -2.25], [-11.252, 3.273, -2.25], [-4.501, 4.744, -2.25], [-6.751, 3.273, -2.25], [0.0, 4.744, -2.25], [-2.25, 3.273, -2.25], [-9.002, 6.213, 0.0], [-11.252, 1.58, 0.0], [-4.501, 6.213, 0.0], [-6.751, 1.58, 0.0], [0.0, 6.213, 0.0], [-2.25, 1.58, 0.0], [-9.002, 4.744, 2.25], [-11.252, 3.273, 2.25], [-4.501, 4.744, 2.25], [-6.751, 3.273, 2.25], [0.0, 4.744, 2.25], [-2.25, 3.273, 2.25], [-9.002, 6.213, 4.5], [-11.252, 1.58, 4.5], [-4.501, 6.213, 4.5], [-6.751, 1.58, 4.5], [0.0, 6.213, 4.5], [-2.25, 1.58, 4.5], [-9.004, 4.735, 6.727], [-11.21, 3.198, 6.851], [-4.538, 4.661, 6.644], [-6.796, 3.203, 6.846], [0.036, 4.662, 6.644], [-2.251, 3.246, 6.766], [-0.018, -0.016, 8.686], [-4.477, -0.038, 8.702], [-9.002, 0.019, 8.84], [-2.254, 1.616, 9.014], [-6.726, 1.664, 9.229], [-11.274, 1.67, 9.239], [-13.196, 4.712, 10.962], [-4.849, 4.716, 10.981], [-8.997, 4.911, 11.115], [-10.857, 3.085, 11.812], [-7.219, 2.998, 11.812], [-3.542, 2.78, 12.118], [-0.988, 2.774, 12.12], [-3.543, 0.15, 12.176], [-0.98, 0.149, 12.179], [-9.004, 0.563, 12.749], [-10.796, 3.026, 14.528], [-7.237, 3.026, 14.533], [-7.343, 6.259, 14.577], [-10.674, -0.056, 14.578], [-3.95, 3.093, 14.59], [-0.567, 3.085, 14.593], [-3.863, 6.226, 14.62], [-0.655, 6.228, 14.623], [-5.62, 4.657, 16.042], [-12.411, 4.656, 16.055], [-12.386, 1.464, 16.024], [-2.261, 1.506, 16.053], [-5.629, 1.467, 16.02], [-9.013, 4.657, 15.952], [-2.254, 4.636, 16.108], [-9.016, 1.529, 16.054], [-3.964, 3.068, 17.322], [-0.55, 3.065, 17.328], [-10.71, 3.083, 17.279], [-7.318, 3.082, 17.274], [-3.94, 6.234, 17.332], [-0.576, 6.237, 17.344], [-10.682, 6.229, 17.288], [-7.344, 6.231, 17.282], [-5.64, 1.489, 18.767], [-2.257, 1.496, 18.792], [-12.378, 1.49, 18.784], [-9.018, 1.499, 18.758], [-5.635, 4.653, 18.765], [-2.254, 4.645, 18.796], [-12.387, 4.653, 18.782], [-9.014, 4.648, 18.761], [-7.337, 6.231, 20.101], [-3.947, 6.235, 20.121], [-0.556, 6.237, 20.133], [-10.694, 6.229, 20.11], [-7.323, 3.071, 20.103], [-3.947, 3.07, 20.136], [-0.576, 3.069, 20.138], [-10.701, 3.075, 20.126], [-5.63, 1.489, 21.442], [-2.254, 1.488, 21.458], [-12.382, 1.492, 21.472], [-9.024, 1.488, 21.434], [-5.626, 4.649, 21.44], [-2.249, 4.655, 21.477], [-12.394, 4.659, 21.475], [-9.023, 4.65, 21.444], [-7.32, 6.239, 22.87], [-3.94, 6.234, 22.914], [-0.582, 6.264, 23.005], [-10.706, 6.235, 22.92], [-7.331, 3.052, 22.861], [-3.928, 3.061, 22.951], [-0.579, 3.061, 22.965], [-10.695, 3.068, 22.946]]}}, {"contact_face": "(112)", "contact_strains_percent": [1.4, -5.0], "area_angstrom2": 85.4, "formula": "Cd39Ge58Se19Te21W24", "electron_barrier_eV": -0.23, "hole_barrier_eV": 1.33, "interface_energy_J_per_m2": 1.14, "k_mesh": [4, 2, 1], "largest_force_eV_per_angstrom": 0.095, "relaxation_settled": true, "thickest_mixed_layer_angstrom": 0.0, "contact_atoms": 82, "contact_atoms_over_3.6_angstrom_from_the_semiconductors": 67, "structure_from_the_learned_potential": {"lattice_angstrom": [[0.0, 6.324, 0.0], [-13.502, 0.0, 0.0], [3.226, -2.841, 45.517]], "species": ["Ge", "Ge", "Ge", "Ge", "Ge", "Ge", "Ge", "Ge", "W", "W", "W", "W", "Ge", "Ge", "Ge", "Ge", "Ge", "Ge", "Ge", "Ge", "Ge", "Ge", "Te", "Te", "Cd", "Te", "Cd", "Cd", "Cd", "Se", "Cd", "Cd", "Se", "Se", "Te", "Te", "Cd", "Te", "Cd", "Cd", "Se", "Cd", "Se", "Cd", "Se", "Cd", "Cd", "Te", "Cd", "Te", "Cd", "Te", "Se", "Cd", "Se", "Cd", "Se", "Cd", "Cd", "Te", "Cd", "Te", "Cd", "Te", "Se", "Cd", "Se", "Cd", "Se", "Cd", "Cd", "Te", "Cd", "Te", "Cd", "Te", "Se", "Cd", "Se", "Cd", "Se", "Cd", "Cd", "Cd", "Cd", "Te", "Te", "Te", "Cd", "Se", "Se", "Se", "Cd", "Cd", "Cd", "Cd", "Te", "Te", "Cd", "Te", "Ge", "Se", "Ge", "Ge", "Ge", "Ge", "Ge", "Ge", "Ge", "W", "W", "W", "W", "Ge", "Ge", "Ge", "Ge", "Ge", "Ge", "Ge", "Ge", "W", "W", "W", "W", "Ge", "Ge", "Ge", "Ge", "Ge", "Ge", "Ge", "Ge", "W", "W", "W", "W", "Ge", "Ge", "Ge", "Ge", "Ge", "Ge", "Ge", "Ge", "W", "W", "W", "W", "Ge", "Ge", "Ge", "Ge", "Ge", "Ge", "Ge", "Ge", "W", "W", "W", "W"], "cartesian_positions_angstrom": [[-3.348, 2.147, -19.102], [-13.478, 5.302, -19.082], [-10.111, 2.148, -19.073], [-6.724, 5.279, -18.874], [-9.309, 4.557, -18.4], [-12.673, 1.375, -18.353], [-5.906, 1.353, -18.292], [-2.469, 4.498, -18.243], [-1.632, 0.605, -17.824], [-11.818, 3.742, -17.814], [-4.996, 3.68, -17.706], [-8.487, 0.639, -17.689], [-4.041, 6.128, -16.976], [-7.47, 2.964, -16.942], [-11.088, 6.075, -16.934], [-0.642, 2.886, -16.924], [-3.184, 2.248, -16.34], [-10.354, 2.18, -16.273], [-0.188, 5.412, -16.199], [-6.989, -0.0, -15.786], [-9.13, 4.709, -15.744], [-5.214, 4.657, -15.291], [-11.184, 1.56, -13.65], [-2.326, 1.689, -13.646], [-0.044, 6.199, -13.634], [-6.695, 1.741, -13.565], [-8.904, 6.248, -13.283], [-4.486, 6.253, -13.198], [-11.267, 3.298, -11.39], [-0.003, 4.787, -11.348], [-2.248, 3.301, -11.314], [-6.745, 3.305, -11.15], [-9.002, 4.726, -11.154], [-4.49, 4.74, -11.047], [-11.267, 1.619, -9.102], [-2.212, 1.601, -9.06], [-13.482, 6.202, -9.031], [-6.753, 1.555, -8.971], [-9.038, 6.243, -8.918], [-4.458, 6.262, -8.841], [-9.028, 4.723, -6.735], [-11.276, 3.231, -6.77], [-4.485, 4.7, -6.704], [-6.766, 3.276, -6.732], [0.009, 4.754, -6.778], [-2.211, 3.244, -6.758], [-9.002, 6.213, -4.5], [-11.252, 1.58, -4.5], [-4.501, 6.213, -4.5], [-6.751, 1.58, -4.5], [0.0, 6.213, -4.5], [-2.25, 1.58, -4.5], [-9.002, 4.744, -2.25], [-11.252, 3.273, -2.25], [-4.501, 4.744, -2.25], [-6.751, 3.273, -2.25], [0.0, 4.744, -2.25], [-2.25, 3.273, -2.25], [-9.002, 6.213, 0.0], [-11.252, 1.58, 0.0], [-4.501, 6.213, 0.0], [-6.751, 1.58, 0.0], [0.0, 6.213, 0.0], [-2.25, 1.58, 0.0], [-9.002, 4.744, 2.25], [-11.252, 3.273, 2.25], [-4.501, 4.744, 2.25], [-6.751, 3.273, 2.25], [0.0, 4.744, 2.25], [-2.25, 3.273, 2.25], [-9.002, 6.213, 4.5], [-11.252, 1.58, 4.5], [-4.501, 6.213, 4.5], [-6.751, 1.58, 4.5], [0.0, 6.213, 4.5], [-2.25, 1.58, 4.5], [-8.996, 4.752, 6.768], [-11.217, 3.244, 6.759], [-4.516, 4.722, 6.733], [-6.772, 3.241, 6.763], [0.019, 4.71, 6.723], [-2.254, 3.274, 6.731], [-13.45, 6.252, 8.882], [-4.539, 6.259, 8.903], [-8.98, 6.193, 9.025], [-2.239, 1.56, 8.973], [-11.213, 1.599, 9.059], [-6.769, 1.617, 9.079], [-2.247, 3.365, 11.104], [-13.473, 4.762, 11.134], [-4.506, 4.761, 11.149], [-8.988, 4.743, 11.301], [-11.227, 3.268, 11.333], [-6.739, 3.272, 11.376], [-13.44, 0.0, 13.243], [-4.486, 6.238, 13.339], [-2.272, 1.746, 13.428], [-6.738, 1.525, 13.627], [-9.011, 6.054, 13.651], [-11.214, 1.641, 13.659], [-2.277, 3.546, 15.478], [-4.442, 4.709, 15.572], [-0.419, 5.261, 15.701], [-8.945, 4.662, 15.988], [-12.379, 1.696, 16.295], [-5.941, 1.918, 16.311], [-11.77, 4.087, 16.763], [-1.93, 0.759, 16.836], [-8.653, 0.732, 16.97], [-0.941, 3.066, 17.588], [-4.359, 0.076, 17.573], [-7.809, 3.034, 17.711], [-11.078, -0.015, 17.761], [-6.656, 5.282, 17.808], [-3.51, 2.394, 18.243], [-10.244, 2.364, 18.259], [-0.088, 5.483, 18.296], [-2.705, 4.757, 18.726], [-9.354, 4.758, 18.95], [-6.098, 1.508, 18.978], [-12.813, 1.567, 18.988], [-11.965, 3.951, 19.662], [-8.604, 0.792, 19.723], [-5.209, 3.943, 19.684], [-1.838, 0.782, 19.655], [-0.994, 3.17, 20.267], [-11.088, -0.012, 20.342], [-7.703, 3.17, 20.321], [-4.315, -0.021, 20.259], [-0.181, 5.556, 21.012], [-10.274, 2.404, 21.004], [-6.903, 5.574, 20.919], [-3.547, 2.402, 20.99], [-12.815, 1.609, 21.696], [-9.43, 4.769, 21.717], [-6.045, 1.602, 21.704], [-2.667, 4.768, 21.68], [-1.818, 0.82, 22.345], [-11.937, 3.977, 22.345], [-8.543, 0.806, 22.368], [-5.189, 3.989, 22.332], [-1.01, 3.213, 23.056], [-11.139, 0.059, 23.06], [-7.745, 3.22, 23.063], [-4.374, 0.044, 23.06], [-0.146, 5.58, 23.727], [-10.263, 2.424, 23.716], [-6.879, 5.584, 23.732], [-3.516, 2.426, 23.733], [-2.642, 4.779, 24.433], [-12.789, 1.631, 24.434], [-9.404, 4.791, 24.408], [-6.004, 1.636, 24.403], [-1.873, 0.885, 25.11], [-11.974, 4.025, 25.09], [-8.595, 0.872, 25.089], [-5.198, 4.035, 25.138], [-0.987, 3.223, 25.801], [-11.107, 0.092, 25.724], [-7.721, 3.245, 25.76], [-4.334, 0.088, 25.767]]}, "structure_relaxed_in_r2scan": {"lattice_angstrom": [[0.0, 6.324, 0.0], [-13.502, 0.0, 0.0], [3.316, -2.734, 45.507]], "species": ["Ge", "Ge", "Ge", "Ge", "Ge", "Ge", "Ge", "Ge", "W", "W", "W", "W", "Ge", "Ge", "Ge", "Ge", "Ge", "Ge", "Ge", "Ge", "Ge", "Ge", "Te", "Te", "Cd", "Te", "Cd", "Cd", "Cd", "Se", "Cd", "Cd", "Se", "Se", "Te", "Te", "Cd", "Te", "Cd", "Cd", "Se", "Cd", "Se", "Cd", "Se", "Cd", "Cd", "Te", "Cd", "Te", "Cd", "Te", "Se", "Cd", "Se", "Cd", "Se", "Cd", "Cd", "Te", "Cd", "Te", "Cd", "Te", "Se", "Cd", "Se", "Cd", "Se", "Cd", "Cd", "Te", "Cd", "Te", "Cd", "Te", "Se", "Cd", "Se", "Cd", "Se", "Cd", "Cd", "Cd", "Cd", "Te", "Te", "Te", "Cd", "Se", "Se", "Se", "Cd", "Cd", "Cd", "Cd", "Te", "Te", "Cd", "Te", "Ge", "Se", "Ge", "Ge", "Ge", "Ge", "Ge", "Ge", "Ge", "W", "W", "W", "W", "Ge", "Ge", "Ge", "Ge", "Ge", "Ge", "Ge", "Ge", "W", "W", "W", "W", "Ge", "Ge", "Ge", "Ge", "Ge", "Ge", "Ge", "Ge", "W", "W", "W", "W", "Ge", "Ge", "Ge", "Ge", "Ge", "Ge", "Ge", "Ge", "W", "W", "W", "W", "Ge", "Ge", "Ge", "Ge", "Ge", "Ge", "Ge", "Ge", "W", "W", "W", "W"], "cartesian_positions_angstrom": [[-3.379, 2.094, -19.067], [-13.505, 5.236, -19.09], [-10.131, 2.079, -19.088], [-6.742, 5.231, -18.862], [-9.34, 4.493, -18.361], [-12.692, 1.308, -18.288], [-5.919, 1.332, -18.272], [-2.525, 4.492, -18.233], [-1.642, 0.554, -17.848], [-11.859, 3.686, -17.862], [-5.044, 3.654, -17.678], [-8.488, 0.614, -17.714], [-4.031, 6.145, -16.964], [-7.543, 2.943, -16.917], [-11.102, 5.958, -16.862], [-0.757, 2.927, -16.981], [-3.13, 2.272, -16.299], [-10.534, 2.032, -16.354], [-0.204, 5.422, -16.199], [-7.0, 0.01, -15.78], [-9.058, 4.813, -15.7], [-5.163, 4.737, -15.292], [-11.147, 1.56, -13.653], [-2.258, 1.72, -13.656], [0.013, 6.103, -13.67], [-6.632, 1.74, -13.537], [-8.843, 6.301, -13.22], [-4.403, 6.263, -13.216], [-11.241, 3.322, -11.42], [0.012, 4.791, -11.325], [-2.248, 3.321, -11.328], [-6.715, 3.331, -11.168], [-8.981, 4.731, -11.121], [-4.47, 4.758, -11.036], [-11.262, 1.633, -9.11], [-2.202, 1.61, -9.061], [-13.473, 6.207, -9.032], [-6.744, 1.572, -8.971], [-9.031, 6.257, -8.914], [-4.454, 6.27, -8.843], [-9.022, 4.731, -6.727], [-11.269, 3.241, -6.785], [-4.477, 4.708, -6.695], [-6.76, 3.288, -6.742], [0.017, 4.76, -6.77], [-2.206, 3.256, -6.77], [-9.002, 6.213, -4.5], [-11.252, 1.58, -4.5], [-4.501, 6.213, -4.5], [-6.751, 1.58, -4.5], [0.0, 6.213, -4.5], [-2.25, 1.58, -4.5], [-9.002, 4.744, -2.25], [-11.252, 3.273, -2.25], [-4.501, 4.744, -2.25], [-6.751, 3.273, -2.25], [0.0, 4.744, -2.25], [-2.25, 3.273, -2.25], [-9.002, 6.213, 0.0], [-11.252, 1.58, 0.0], [-4.501, 6.213, 0.0], [-6.751, 1.58, 0.0], [0.0, 6.213, 0.0], [-2.25, 1.58, 0.0], [-9.002, 4.744, 2.25], [-11.252, 3.273, 2.25], [-4.501, 4.744, 2.25], [-6.751, 3.273, 2.25], [0.0, 4.744, 2.25], [-2.25, 3.273, 2.25], [-9.002, 6.213, 4.5], [-11.252, 1.58, 4.5], [-4.501, 6.213, 4.5], [-6.751, 1.58, 4.5], [0.0, 6.213, 4.5], [-2.25, 1.58, 4.5], [-9.02, 4.749, 6.751], [-11.241, 3.246, 6.778], [-4.531, 4.72, 6.716], [-6.79, 3.254, 6.772], [0.001, 4.713, 6.716], [-2.268, 3.28, 6.747], [-13.497, 6.229, 8.908], [-4.576, 6.241, 8.91], [-9.028, 6.183, 9.026], [-2.279, 1.55, 8.966], [-11.263, 1.59, 9.061], [-6.811, 1.599, 9.048], [-2.315, 3.33, 11.139], [-13.56, 4.745, 11.145], [-4.571, 4.724, 11.112], [-9.058, 4.707, 11.259], [-11.311, 3.266, 11.359], [-6.803, 3.235, 11.378], [-13.591, -0.022, 13.28], [-4.599, 6.182, 13.324], [-2.416, 1.729, 13.455], [-6.849, 1.476, 13.589], [-9.083, 5.94, 13.661], [-11.321, 1.569, 13.639], [-2.367, 3.486, 15.526], [-4.516, 4.684, 15.569], [-0.47, 5.089, 15.665], [-8.942, 4.674, 16.004], [-12.279, 1.716, 16.31], [-5.948, 1.94, 16.298], [-11.726, 4.111, 16.653], [-1.889, 0.699, 16.827], [-8.584, 0.71, 16.948], [-0.976, 3.023, 17.61], [-4.351, 0.039, 17.59], [-7.805, 3.033, 17.741], [-11.049, -0.034, 17.804], [-6.745, 5.363, 17.969], [-3.526, 2.344, 18.245], [-10.216, 2.334, 18.192], [-0.066, 5.484, 18.232], [-2.71, 4.733, 18.697], [-9.356, 4.757, 18.946], [-6.07, 1.546, 18.946], [-12.802, 1.578, 18.975], [-11.959, 3.948, 19.626], [-8.562, 0.773, 19.689], [-5.187, 3.925, 19.716], [-1.838, 0.771, 19.61], [-0.983, 3.167, 20.261], [-11.068, -0.005, 20.347], [-7.682, 3.168, 20.322], [-4.307, -0.03, 20.259], [-0.152, 5.576, 20.984], [-10.254, 2.42, 20.97], [-6.874, 5.582, 20.925], [-3.505, 2.407, 20.989], [-12.779, 1.624, 21.724], [-9.417, 4.777, 21.734], [-6.011, 1.606, 21.724], [-2.625, 4.78, 21.7], [-1.779, 0.827, 22.338], [-11.907, 3.995, 22.324], [-8.509, 0.819, 22.336], [-5.142, 4.0, 22.329], [-0.974, 3.257, 23.042], [-11.101, 0.095, 23.071], [-7.71, 3.248, 23.065], [-4.336, 0.081, 23.056], [-0.106, 5.626, 23.723], [-10.225, 2.459, 23.698], [-6.84, 5.614, 23.707], [-3.466, 2.466, 23.727], [-2.6, 4.819, 24.444], [-12.741, 1.671, 24.437], [-9.356, 4.822, 24.417], [-5.958, 1.67, 24.407], [-1.813, 0.94, 25.111], [-11.925, 4.074, 25.084], [-8.54, 0.91, 25.071], [-5.134, 4.082, 25.13], [-0.949, 3.3, 25.839], [-11.061, 0.143, 25.779], [-7.655, 3.287, 25.799], [-4.286, 0.151, 25.803]]}}], "notes_on_the_results": {"notes": ["at electron barriers under 0.14 eV the Fermi level is inside r²SCAN's own conduction band, whose electrons may hold the barrier up", "the search could add or remove atoms at the chemical potentials given, as if from a reservoir, and the interface energy includes what that gained; had the two crystals been their only source, with pure elements left over or the alloy's proportions shifted, the same cells would give 1.26 J/m², or less if those elements reacted in turn"]}, "run_times": ["structure search with the learned potential PET-MAD, 6 runs (104 to 161 atoms): 412 to 917 s each on 16 vCPUs (AMD EPYC, Intel Xeon).", "r²SCAN relaxation in our DFT code, 3 runs (104 to 161 atoms): 253 to 1,131 s each on 16 vCPUs (AMD EPYC, Intel Xeon).", "r²SCAN single point in our DFT code (104 atoms): 613 s on 16 vCPUs (AMD EPYC).", "r²SCAN single point in our DFT code (147 atoms): 217 s on 16 vCPUs (AMD EPYC).", "r²SCAN single point in our DFT code (161 atoms): 216 s on 60 vCPUs (Intel Xeon)."]}